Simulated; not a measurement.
{"formula": "La6GaSn", "space_group": "P4/mmm", "property": "electric field gradients and quadrupole couplings", "method": {"name": "r²SCAN", "program": "dft", "known_error": "In our tests on 74 crystals, none a known magnet or with a U, 83 quadrupole couplings lay typically 10% from the measured ones, but small ones can be far off, and in four salts with nearly degenerate d orbitals Fe's Mössbauer splittings were mostly 1.6 to 3 times too large."}, "notes": ["The gradients are for atoms at rest. Vzz is the tensor's principal value of largest size. A coupling is the size of eQVzz/h, for the isotope's tabulated quadrupole moment Q (Stone, IAEA, INDC(NDS)-0833, 2021). A site's number counts its element's sites in the structure's order.", "Spin–orbit coupling is left out, which can move the gradients at and beside Sn. In our tests it moved some heavy elements' by next to nothing, and Bi's in Bi₂Se₃ by over half.", "At La1, La2, La3 and Sn, a coarser mesh of k-points may change the gradient by up to a quarter, or by 0.04 × 10²¹ V/m² where it is small.", "The gradients are those of the magnetic state, whose order, uneven filling of the orbitals or slight distortion can give a site a gradient or an asymmetry that the structure's symmetry forbids. Where it makes a site's atoms differ, the largest is given. An NQR line leaves out the hyperfine field of that order, which would split it."], "caution": "The crystal's structure or ground state is in some doubt; see the notes after the results.", "values": {"sites": {"La1": {"Vzz_1e21_V_per_m2": 15.1, "asymmetry": 0.0, "isotope": "139La", "quadrupole_coupling_size_MHz": 75.1, "highest_NQR_line_MHz": 16.1}, "La2": {"Vzz_1e21_V_per_m2": 14.8, "asymmetry": 0.0, "isotope": "139La", "quadrupole_coupling_size_MHz": 73.8, "highest_NQR_line_MHz": 15.8}, "La3": {"Vzz_1e21_V_per_m2": 15.5, "asymmetry": 0.03, "isotope": "139La", "quadrupole_coupling_size_MHz": 77.3, "highest_NQR_line_MHz": 16.6}, "Ga": {"Vzz_1e21_V_per_m2": -0.87, "asymmetry": 0.0, "Vzz_axis": "along c", "isotope": "69Ga", "quadrupole_coupling_size_MHz": 3.6, "highest_NQR_line_MHz": 1.8}, "Sn": {"Vzz_1e21_V_per_m2": 1.15, "asymmetry": 0.0}}}, "structure": {"cell": {"a": 5.004, "c": 9.98}, "sites": [["La", "1a", 0, 0, 0], ["La", "1b", 0, 0, 0.5], ["La", "4i", 0, 0.5, 0.2443], ["Ga", "1c", 0.5, 0.5, 0], ["Sn", "1d", 0.5, 0.5, 0.5]], "relaxed_in": "r²SCAN", "starting_structure": "a calculated one from the Alexandria database"}, "ground_state": {"method": "r²SCAN", "program": "dft", "energy_above_hull_meV_per_atom": 47, "magnetic_order": "ferromagnetic", "kind_of_order_is_decided_in_this_method": false}, "notes_on_the_results": {"notes": ["By Löwdin's projections, Ga's p orbital along the axis of Vzz holds 0.81 electrons, and the two across it 0.78 each on average. These counts move charge from anions to cations, so they compare only between sites with like neighbours, and to about 0.03 electron. In our tests an imbalance of under 0.2 electron followed the gradient poorly.", "The remaining notes are on the crystal's structure and ground state.", "The magnetic order is undecided, since the lowest states are too close to rank with confidence. DFT often gives a metal weak moments that the real one lacks, so this one's may not be real."]}, "run_times": {"this_property": ["r²SCAN single point with electric field gradients, 2 runs (8 atoms, spin-polarised): 57 s (810 k-points) and 63 s (1,536 k-points) on 16 vCPUs (AMD EPYC).", "r²SCAN single point (8 atoms, 384 k-points, spin-polarised): 2.2 min on 4 vCPUs (AMD EPYC).", "Together these used 41 vCPU-minutes."]}}